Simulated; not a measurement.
{"formula": "Hf9W4Ni", "space_group": "P6_3/mmc", "property": "electric field gradients and quadrupole couplings", "method": {"name": "r²SCAN", "program": "our DFT code", "known_error": "In our tests on 74 crystals, 83 quadrupole couplings of various elements lay typically 10% from the measured ones, and within 25% four times in five, though small ones can be far off."}, "notes": ["The gradients are for atoms at rest. Vzz is the tensor's principal value of largest size. A coupling is the size of eQVzz/h, for the isotope's tabulated quadrupole moment Q (Stone, IAEA, INDC(NDS)-0833, 2021). A site's number counts its element's sites in the structure's order.", "Spin–orbit coupling is left out, which can move the gradients at and beside Hf and W. In our tests it moved some heavy elements' by next to nothing, and Bi's in Bi₂Se₃ by over half.", "The gradient at Ni is less sure than the known error says. In our repeats of gradients over 0.3 × 10²¹ V/m² that passed our other checks, our DFT code's and VASP's sizes differed by over a quarter at 17 of 48 sites of Ni and 12 of 44 of Ir, against 4% of all others.", "We haven't compared a gradient at W1 and W2 with measurement, so the known error doesn't cover it."], "caution": "Some of these results are doubtful; see the notes after them.", "values": {"sites": {"Hf1": {"Vzz_1e21_V_per_m2": -26.1, "asymmetry": 0.48, "Vzz_axis": "at right angles to c (towards a neighbouring W)", "isotope": "177Hf", "quadrupole_coupling_size_MHz": 2126, "highest_NQR_line_MHz": 444}, "Hf2": {"Vzz_1e21_V_per_m2": -14.7, "asymmetry": 0.28, "Vzz_axis": "at 17° to its shortest bond (to Ni)", "isotope": "177Hf", "quadrupole_coupling_size_MHz": 1195, "highest_NQR_line_MHz": 254}, "W1": {"Vzz_1e21_V_per_m2": 13.9, "asymmetry": 0.0}, "W2": {"Vzz_1e21_V_per_m2": -5.04, "asymmetry": 0.88}, "Ni": {"Vzz_1e21_V_per_m2": 7.68, "asymmetry": 0.0, "isotope": "61Ni", "quadrupole_coupling_size_MHz": 30.1, "highest_NQR_line_MHz": 15.0}}}, "structure": {"cell": {"a": 8.684, "c": 8.437}, "sites": [["Hf", "6h", 0.542, 0.084, 0.25], ["Hf", "12k", 0.2, 0.4, 0.0588], ["W", "2a", 0, 0, 0], ["W", "6h", 0.8886, 0.7772, 0.25], ["Ni", "2c", "1/3", "2/3", 0.25]], "relaxed_in": "r²SCAN", "starting_structure": "a calculated one from the Materials Project"}, "ground_state": {"method": "r²SCAN", "program": "our DFT code", "energy_above_hull_meV_per_atom": 0, "magnetic_order": "none"}, "notes_on_the_results": {"notes": ["At W1, W2 and Ni, a coarser mesh of k-points may change the gradient by up to a quarter, or by 0.04 × 10²¹ V/m² where it is small.", "Where the asymmetry is near 1, Vzz's sign and axis say little."]}, "run_times": {"this_property": ["Our DFT code, r²SCAN single point with electric field gradients, 2 runs (28 atoms): 29 s (5×5×5 k-mesh) and 52 s (6×6×6 k-mesh) on 16 vCPUs (AMD EPYC)."]}}